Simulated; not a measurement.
{"material": "Ta(110) on NbO(110) (niobium monoxide structure)", "family": "metal films on metallic oxides", "design": {"metal": "Ta(110)", "substrate": "NbO(110)"}, "interface": "Ta(110) on NbO(110) (niobium monoxide structure)", "metal_structure": "bcc", "model": "A clean film on a clean face, at 0 K. It is strained to a common cell with at least six of its atoms to a layer, and never to a smaller one or a multiple of that, even where the two lattices match, so it usually meets the face at many different sites. The work of adhesion is the work to part them, or twice the metal's surface energy if that is less. The contact angle follows from it by the Young–Dupré equation.", "method": "r²SCAN+rVV10 with PAW at 450 eV, in the DFT code. The learned potential PET-MAD searched for the face's reconstruction and the film's placing, and DFT relaxed the lowest that it found, with the ceramic's lower half held and the film's outer layers rigid. There is no dipole correction. Each material's crystal and surface energy, and an insulator's band edges, were calculated once beforehand, and aren't among this design's timed runs.", "check_against_measurements": {"summary": "No measurement of wetting was found for these crystals, so the values are unchecked. On insulating oxides and halides, the same method's changes were 0.73 J/m² off, against 0.84 for predicting none.", "properties": {}}, "caution": "Some of these results are doubtful; see the notes after them.", "work_of_adhesion_J_per_m2": 3.91, "work_to_part_J_per_m2": 3.91, "work_to_part_before_sides_relax_J_per_m2": 4.82, "work_to_part_by_PET_MAD_J_per_m2": 3.46, "given_back_as_sides_relax_J_per_m2": {"film": 0.39, "ceramic": 0.52}, "contact_angle_degrees": 68, "metal_surface_energy_J_per_m2": 2.86, "ceramic_surface_energy_mean_of_both_faces_J_per_m2": 2.82, "first_layer_above_highest_ceramic_atom_angstrom": 1.52, "first_layer_to_nearest_ceramic_atom": {"Ta–Nb": {"least_angstrom": 2.48, "mean_angstrom": 2.87, "film_atoms": 13, "film_atoms_near_the_least": 6, "near_means_within_angstrom": 0.35}, "Ta–O": {"least_angstrom": 1.96, "mean_angstrom": 2.62, "film_atoms": 13, "film_atoms_near_the_least": 9, "near_means_within_angstrom": 0.35}}, "in_the_top_angstrom_of_a_cell_of_the_bare_face": "1 Nb and 1 O", "area_angstrom2": 100.2, "film_principal_strains": [0.0372, -0.0323], "angle_as_laid_between_film_shortest_in_plane_bond_and_face_shortest_repeat_degrees": 8.9, "k_mesh": [4, 2, 1], "crystals": ["NbO is indexed in Pm-3m, with a = 4.208 Å, as DFT relaxed it. It started from the Crystallography Open Database's entry 1010410, which PET-MAD relaxed first."], "structure_relaxed_by_PET_MAD": {"cell_angstrom": [[-5.952, 4.208, 0.0], [-5.952, -12.625, 0.0], [0.0, 0.0, 27.387]], "elements": ["Nb", "Nb", "Nb", "Nb", "Nb", "Nb", "Nb", "Nb", "O", "O", "O", "O", "O", "O", "O", "O", "Nb", "Nb", "Nb", "Nb", "O", "O", "O", "O", "Nb", "Nb", "Nb", "Nb", "Nb", "Nb", "Nb", "Nb", "O", "O", "O", "O", "O", "O", "O", "O", "Nb", "Nb", "Nb", "Nb", "O", "O", "O", "O", "Nb", "Nb", "Nb", "Nb", "Nb", "Nb", "Nb", "Nb", "O", "O", "O", "O", "O", "O", "O", "O", "Nb", "Nb", "Nb", "Nb", "O", "O", "O", "O", "Ta", "Ta", "Ta", "Ta", "Ta", "Ta", "Ta", "Ta", "Ta", "Ta", "Ta", "Ta", "Ta", "Ta", "Ta", "Ta", "Ta", "Ta", "Ta", "Ta", "Ta", "Ta", "Ta", "Ta", "Ta", "Ta", "Ta", "Ta", "Ta", "Ta", "Ta", "Ta", "Ta", "Ta", "Ta", "Ta", "Ta", "Ta", "Ta", "Ta", "Ta", "Ta", "Ta", "Ta", "Ta", "Ta", "Ta", "Ta", "Ta", "Ta", "Ta", "Ta"], "positions_angstrom": [[-10.428, -6.314, 5.609], [-4.476, -6.314, 5.609], [-4.476, 2.104, 5.609], [-4.476, -2.105, 5.609], [-7.428, -6.312, 5.612], [-7.428, -2.103, 5.612], [-7.428, -10.52, 5.612], [-1.476, -2.103, 5.612], [-7.453, -8.418, 5.503], [-7.453, -4.209, 5.503], [-1.502, -0.0, 5.503], [-7.453, -0.0, 5.503], [-10.401, -8.418, 5.5], [-4.45, -8.418, 5.5], [-4.45, -0.001, 5.5], [-4.45, -4.209, 5.5], [-8.928, -8.418, 6.93], [-8.928, -4.21, 6.93], [-2.976, -0.001, 6.93], [-2.976, -4.21, 6.93], [-5.951, -6.314, 7.029], [-5.951, -2.105, 7.029], [-5.951, -10.522, 7.029], [-5.951, 2.103, 7.029], [-7.44, -6.313, 8.488], [-7.44, -2.104, 8.488], [-7.44, -10.521, 8.488], [-1.488, -2.104, 8.488], [-10.416, -6.313, 8.488], [-4.464, -6.313, 8.488], [-4.464, 2.104, 8.488], [-4.464, -2.104, 8.488], [-10.416, -8.417, 8.488], [-4.464, -8.417, 8.488], [-4.464, -0.0, 8.488], [-4.464, -4.208, 8.488], [-7.44, -8.417, 8.488], [-7.44, -4.208, 8.488], [-1.488, -0.0, 8.488], [-7.44, 0.0, 8.488], [-5.95, -8.364, 9.983], [-5.951, -4.248, 9.982], [0.02, -0.031, 9.971], [-5.972, 0.008, 9.968], [-9.024, -6.322, 10.015], [-2.886, -6.295, 10.01], [-2.939, 2.094, 10.01], [-3.005, -2.098, 10.004], [-10.426, -6.364, 11.8], [-4.404, -6.283, 11.456], [-4.438, 2.084, 11.522], [-4.534, -2.084, 11.548], [-7.492, -6.32, 11.448], [-7.458, -2.048, 11.782], [-7.426, -10.555, 11.602], [-1.448, -2.102, 11.487], [-7.375, -8.424, 11.46], [-7.353, -4.192, 11.443], [-1.426, -0.013, 11.415], [-7.422, 0.016, 11.45], [-10.437, -8.445, 11.451], [-4.565, -8.422, 11.448], [-4.541, 0.003, 11.422], [-4.52, -4.204, 11.462], [-8.895, -8.544, 12.844], [-8.938, -4.231, 12.749], [-2.973, -0.094, 12.758], [-2.991, -3.898, 12.893], [-5.944, -6.312, 12.73], [-5.928, -1.815, 13.313], [-6.021, -10.876, 13.309], [-5.932, 2.095, 12.977], [-6.506, -3.419, 14.702], [-9.147, -2.709, 14.885], [-8.73, -5.822, 14.86], [-11.92, -2.166, 14.674], [-11.373, -5.093, 14.716], [-10.892, -7.905, 14.827], [-10.476, -10.782, 14.572], [-8.124, -8.601, 15.247], [-13.67, -7.207, 14.715], [-13.306, -10.339, 14.582], [-12.956, -13.222, 14.811], [-16.116, -9.732, 14.732], [-9.767, 0.06, 15.238], [-5.29, -2.288, 17.13], [-8.035, -1.66, 17.2], [-7.578, -4.541, 17.174], [-10.823, -1.081, 17.288], [-10.3, -3.982, 17.185], [-9.84, -6.858, 17.202], [-9.447, -9.826, 17.216], [-13.004, -3.227, 17.294], [-12.586, -6.232, 17.137], [-12.161, -9.137, 17.08], [-11.662, -12.006, 17.068], [-14.885, -8.47, 17.129], [-14.384, -11.324, 17.216], [-6.424, -3.45, 19.557], [-9.17, -2.803, 19.557], [-8.713, -5.716, 19.557], [-11.917, -2.155, 19.557], [-11.46, -5.069, 19.557], [-11.002, -7.983, 19.557], [-10.544, -10.896, 19.557], [-8.255, -8.63, 19.557], [-13.749, -7.335, 19.557], [-13.291, -10.249, 19.557], [-12.833, -13.162, 19.557], [-16.038, -9.601, 19.557], [-9.628, 0.111, 19.557], [-5.279, -2.317, 21.887], [-8.026, -1.67, 21.887], [-7.568, -4.584, 21.887], [-10.773, -1.022, 21.887], [-10.315, -3.936, 21.887], [-9.857, -6.85, 21.887], [-9.399, -9.763, 21.887], [-13.062, -3.288, 21.887], [-12.604, -6.202, 21.887], [-12.146, -9.116, 21.887], [-11.688, -12.029, 21.887], [-14.893, -8.468, 21.887], [-14.435, -11.382, 21.887]]}, "structure_relaxed_by_DFT": {"cell_angstrom": [[-5.952, 4.208, 0.0], [-5.952, -12.625, 0.0], [0.0, 0.0, 27.387]], "elements": ["Nb", "Nb", "Nb", "Nb", "Nb", "Nb", "Nb", "Nb", "O", "O", "O", "O", "O", "O", "O", "O", "Nb", "Nb", "Nb", "Nb", "O", "O", "O", "O", "Nb", "Nb", "Nb", "Nb", "Nb", "Nb", "Nb", "Nb", "O", "O", "O", "O", "O", "O", "O", "O", "Nb", "Nb", "Nb", "Nb", "O", "O", "O", "O", "Nb", "Nb", "Nb", "Nb", "Nb", "Nb", "Nb", "Nb", "O", "O", "O", "O", "O", "O", "O", "O", "Nb", "Nb", "Nb", "Nb", "O", "O", "O", "O", "Ta", "Ta", "Ta", "Ta", "Ta", "Ta", "Ta", "Ta", "Ta", "Ta", "Ta", "Ta", "Ta", "Ta", "Ta", "Ta", "Ta", "Ta", "Ta", "Ta", "Ta", "Ta", "Ta", "Ta", "Ta", "Ta", "Ta", "Ta", "Ta", "Ta", "Ta", "Ta", "Ta", "Ta", "Ta", "Ta", "Ta", "Ta", "Ta", "Ta", "Ta", "Ta", "Ta", "Ta", "Ta", "Ta", "Ta", "Ta", "Ta", "Ta", "Ta", "Ta"], "positions_angstrom": [[-10.428, -6.314, 5.609], [-4.476, -6.314, 5.609], [-4.476, 2.104, 5.609], [-4.476, -2.105, 5.609], [-7.428, -6.312, 5.612], [-7.428, -2.103, 5.612], [-7.428, -10.52, 5.612], [-1.476, -2.103, 5.612], [-7.453, -8.418, 5.503], [-7.453, -4.209, 5.503], [-1.502, -0.0, 5.503], [-7.453, -0.0, 5.503], [-10.401, -8.418, 5.5], [-4.45, -8.418, 5.5], [-4.45, -0.001, 5.5], [-4.45, -4.209, 5.5], [-8.928, -8.418, 6.93], [-8.928, -4.21, 6.93], [-2.976, -0.001, 6.93], [-2.976, -4.21, 6.93], [-5.951, -6.314, 7.029], [-5.951, -2.105, 7.029], [-5.951, -10.522, 7.029], [-5.951, 2.103, 7.029], [-7.44, -6.313, 8.488], [-7.44, -2.104, 8.488], [-7.44, -10.521, 8.488], [-1.488, -2.104, 8.488], [-10.416, -6.313, 8.488], [-4.464, -6.313, 8.488], [-4.464, 2.104, 8.488], [-4.464, -2.104, 8.488], [-10.416, -8.417, 8.488], [-4.464, -8.417, 8.488], [-4.464, 0.0, 8.488], [-4.464, -4.208, 8.488], [-7.44, -8.417, 8.488], [-7.44, -4.208, 8.488], [-1.488, 0.0, 8.488], [-7.44, 0.0, 8.488], [-5.96, -8.436, 9.96], [-5.942, -4.192, 9.961], [0.016, 0.004, 9.972], [-5.968, -0.006, 9.971], [-9.001, -6.333, 9.994], [-2.903, -6.294, 9.994], [-2.96, 2.096, 9.988], [-2.991, -2.1, 9.988], [-10.446, -6.38, 11.811], [-4.375, -6.29, 11.468], [-4.475, 2.083, 11.506], [-4.487, -2.064, 11.51], [-7.526, -6.334, 11.463], [-7.425, -2.045, 11.809], [-7.425, -10.57, 11.513], [-1.465, -2.091, 11.497], [-7.381, -8.44, 11.43], [-7.326, -4.187, 11.45], [-1.461, -0.013, 11.391], [-7.426, 0.03, 11.416], [-10.433, -8.457, 11.421], [-4.579, -8.441, 11.444], [-4.494, 0.006, 11.389], [-4.519, -4.189, 11.433], [-8.881, -8.522, 12.847], [-8.933, -4.22, 12.672], [-2.98, -0.024, 12.836], [-3.011, -4.068, 12.863], [-5.952, -6.311, 12.659], [-5.884, -1.897, 13.262], [-6.041, -10.779, 13.26], [-5.946, 2.105, 12.966], [-6.522, -3.441, 14.719], [-9.165, -2.674, 14.811], [-8.716, -5.804, 14.8], [-11.919, -2.135, 14.621], [-11.358, -5.032, 14.72], [-10.93, -7.889, 14.736], [-10.482, -10.784, 14.572], [-8.17, -8.585, 15.227], [-13.626, -7.124, 14.721], [-13.334, -10.329, 14.569], [-12.902, -13.209, 14.741], [-16.149, -9.767, 14.714], [-9.716, 0.101, 15.228], [-5.307, -2.275, 17.104], [-8.013, -1.647, 17.158], [-7.574, -4.537, 17.134], [-10.808, -1.057, 17.216], [-10.304, -3.947, 17.137], [-9.864, -6.835, 17.155], [-9.446, -9.821, 17.175], [-13.021, -3.218, 17.215], [-12.571, -6.209, 17.106], [-12.157, -9.119, 17.018], [-11.667, -11.989, 17.02], [-14.889, -8.452, 17.08], [-14.38, -11.289, 17.173], [-6.42, -3.434, 19.457], [-9.167, -2.786, 19.457], [-8.709, -5.7, 19.457], [-11.914, -2.139, 19.457], [-11.456, -5.052, 19.457], [-10.998, -7.966, 19.457], [-10.54, -10.88, 19.457], [-8.251, -8.613, 19.457], [-13.745, -7.318, 19.457], [-13.287, -10.232, 19.457], [-12.83, -13.146, 19.457], [-16.034, -9.585, 19.457], [-9.625, 0.127, 19.457], [-5.276, -2.301, 21.788], [-8.023, -1.653, 21.788], [-7.565, -4.567, 21.788], [-10.769, -1.006, 21.788], [-10.312, -3.919, 21.788], [-9.854, -6.833, 21.788], [-9.396, -9.746, 21.788], [-13.058, -3.272, 21.788], [-12.601, -6.186, 21.788], [-12.143, -9.099, 21.788], [-11.685, -12.013, 21.788], [-14.89, -8.452, 21.788], [-14.432, -11.365, 21.788]]}, "notes_on_the_results": {"known_limit": "There is no Hubbard U, and no spin unless the metal is a magnet, so the oxide's metal ions at the cut face may be poorly described. ", "warnings": ["The ceramic's top, from which the height is taken, is at its highest O, and 0.47 Å above the bare face's. Of the atoms in its outer 1 Å, 3 of 4 O have risen by 0.20 to 0.49 Å, 2 of 6 Nb have risen by 0.25 to 0.26 Å, 1 of 4 O has sunk by 0.11 Å and 1 of 6 Nb has sunk by 0.12 Å. The rest have kept their heights within 0.1 Å."]}, "run_times": ["search of a film's placings with PET-MAD (124 atoms): 54 s on 16 vCPUs (Intel Xeon).", "r²SCAN+rVV10 relaxation of a slab, 5 runs (52 to 124 atoms): 47 to 773 s each on 16 vCPUs (AMD EPYC)."]}